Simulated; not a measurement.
{"formula": "KLiPtBr6", "space_group": "P312", "property": "refractive index and optical absorption", "method": {"name": "r²SCAN+rVV10 by independent particles, moved to HSE06's gap, without excitons, local fields, phonons or spin–orbit coupling", "program": "dft", "known_error": "In our tests on 54 crystals with direct gaps over 1.2 eV, it missed the refractive index measured below the gap by 3% on average, while Abbe numbers were about a quarter too high, and absorption near the edge was often only half the measured."}, "notes": ["If p, d or f levels of Pt form a band edge, spin–orbit coupling mixes them, which can brighten a weak or forbidden transition, though not one that parity forbids.", "The onsets share the error of HSE06's gap. In our tests on nine compounds of Pd, Pt or Ir without moments, none an oxide, fluoride or chloride, HSE06 missed the measured gap by 0.3 eV on average, either way.", "Coordinates of k are in the reciprocal axes of the conventional cell.", "The remaining notes are on the crystal's structure and ground state.", "In our tests on compounds of Rh, Ir, Pd, Pt or Au with oxygen or a halogen, the gap in r²SCAN+rVV10 was typically 30 to 50% narrower than HSE06's, which may itself be too wide.", "With spin–orbit coupling a gap in r²SCAN+rVV10 is usually too narrow, so it needn't be nearer the real one than the gap without."], "caution": "Some of these results are doubtful; see the notes after them.", "values": {"refractive_index_at_long_wavelengths": 2.05, "electronic_permittivity": 4.19, "refractive_index_at_589_nm": 2.21, "refractive_index_at_589_nm_by_polarisation": {"across c": 2.25, "along c": 2.13}, "birefringence_at_long_wavelengths": 0.067, "birefringence_at_589_nm": 0.112, "abbe_number": 6.2, "onset_of_direct_absorption_at_1_per_μm_eV": 2.83, "onset_above_band_gap_eV": 0.14, "onset_of_direct_absorption_at_10_per_μm_eV": 2.95, "direct_absorption_at_589_nm_per_μm": 0, "efficiency_of_an_ideal_solar_cell_0.5_μm_thick_by_direct_absorption_percent": 6.5}, "structure": {"cell": {"a": 6.677, "c": 7.104}, "sites": [["K", "1a", 0, 0, 0], ["Li", "1d", "1/3", "2/3", 0.5], ["Pt", "1f", "2/3", "1/3", 0.5], ["Br", "6l", 0.3746, 0.0208, 0.7029]], "relaxed_in": "r²SCAN+rVV10", "starting_structure": "a calculated one from the Alexandria database"}, "ground_state": {"method": "r²SCAN+rVV10", "program": "dft", "energy_above_hull_meV_per_atom": 69, "magnetic_order": "none"}, "notes_on_the_results": {"notes": ["Every transition is moved up by 0.88 eV, which makes the least direct gap 2.76 eV, as in HSE06. The band gap in HSE06 is 2.69 eV, and without phonons nothing is absorbed between the two.", "The transition across r²SCAN+rVV10's least direct gap, at a point near k = (0.67, −0.33, 0.14), is forbidden or nearly so: its Kane energy 2|p|²/m is under 0.01 eV. The first transition at that point whose mean Kane energy is 1 eV or more lies 2.54 eV higher.", "The polarisations' onsets lie close together: their spread, from where one reaches 1 per μm to where all do, is 0.01 eV.", "Up to 10 eV, the mean ε₂, smoothed by 0.1 eV, has peaks of 4.1 at 3.2 eV, 5.6 at 4.0 eV, 9.5 at 5.5 eV and 5.9 at 9.5 eV.", "Sunlight (AM1.5G) offers 4.1 mA/cm² above the band gap of 2.69 eV, of which a film 500 nm thick on a mirror, with no reflection at its front, absorbs 3.0 by direct transitions. With only the radiative loss of a perfect absorber with that gap, a film's efficiency would be 6.5%.", "Spin–orbit coupling, which is left out, narrows the least direct gap by 0.11 eV, and may move the onsets by as much. The Abbe number would be lower, with the edge so near to blue light."]}, "run_times": {"this_property": ["HSE06 single point with band energies (9 atoms, 4×4×4 k-mesh, bands at 4 k-points): 48 s on 16 vCPUs (Intel Xeon).", "r²SCAN+rVV10 single point with independent-particle optics (9 atoms, 81 k-points, 90 bands, k·p interpolation between the k-points): 48 s on 4 vCPUs (Intel Xeon).", "r²SCAN+rVV10 single point with independent-particle optics (9 atoms, 81 k-points, 1 k-point for the optics, 23 empty bands): 35 s on 4 vCPUs (Intel Xeon).", "Together these used 18 vCPU-minutes."]}}